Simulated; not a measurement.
{"material": "GaN with Y on 16.7% of the cation sites, as a (0001) film at -2% biaxial strain", "series": ["GaN with 8 X on cation sites, in a cell of 48 formula units, as a film at -2% strain: the element X changes", "Wurtzites with 8 Y on cation sites, in a cell of 48 formula units, as a film at -2% strain: the host changes", "GaN with n Y on cation sites, in a cell of 48 formula units, as a film at -2% strain: the number n changes", "GaN with 8 Y on cation sites, in a cell of 48 formula units, as a film: the strain changes"], "method": "Plane-wave PAW DFT in our DFT code, with static nuclei, in a neutral periodic cell of 48 formula units, Ga40Y8N48. Structures were searched with the learned potential PET-MAD, which also proposed the steps, and relaxed on r²SCAN+rVV10's forces at the k-point (¼, ¼, ¼). Values in r²SCAN, PBEsol and LDA are each relaxed again in that functional, on its own lattice, and HSE06's are single points on the r²SCAN+rVV10 structures. Energies, gaps and charges are taken on four k-points that include Γ, after a search for lower electronic states, which also tries spin in the main method, and in the others if the gap is narrow. A gap is between the last filled and the first empty level there, a defect's included. The smooth cutoff is centred at 570 eV, or 510 eV in HSE06. The film is a bulk cell with no surfaces, whose plane is held at this strain from the same composition's stress-free wurtzite phase (positive is tensile). Its height is free. The cations are in one fixed quasi-random arrangement. Coordinations are Hoppe's effective ones, with their weighted bond lengths. The layered structure is the wurtzite's own cell, relaxed with each column's mean buckling held at zero, so it needn't be a minimum. Two cells' levels are lined up by the mean electrostatic potential at their N atoms. There is no vibrational, surface or interface energy.", "known_errors": ["The checks against measurements give mean differences, for r²SCAN+rVV10 unless another method is named. Our marks were set beforehand. A value's is in brackets, and changes between compositions or stresses have to be within 50% of their size, with 80% going the right way.", "The lattice constant a, against AlScN and GaScN films: 0.8% off on 13 values (mark 1%); the changes are 31% off; 9 of 9 go the right way. This met our marks.", "The ratio c/a, against AlScN, AlBN, GaScN and ZnMgO films: 0.9% off on 20 values (mark 1.5%); the changes are 33% off; 12 of 12 go the right way. This met our marks.", "The HSE06 gap, against AlScN, AlBN, AlYN and ZnMgO films: 12% off on 13 values (mark 10%); the changes are 39% off; 7 of 8 go the right way. This missed our marks.", "The dopant's share past which rock salt is lower than wurtzite, against where it first appears in films: 33% off on 4 values (mark 25%). This missed our marks. It's 49% against 35 to 40% in AlScN, 37% against 58% in ZnMgO, and 19% against 30% in AlCrN.", "Other dopants weren't checked, nor the effects of vacancies or strain.", "VASP's r²SCAN+rVV10 differs by 1% on 7 energies (of 339 meV per formula unit on average).", "In undoped crystals, on 33 energies (of 350 meV per formula unit on average), the differences from the RPA are 3% for r²SCAN+rVV10, 5% for r²SCAN, 9% for PBEsol, 6% for LDA and 4% for HSE06.", "A doped cell's stress-free phases are searched twice, the second time harder. So a lower form may remain.", "Another quasi-random arrangement of the dopants changed 36 energies between phases by 5% on average, and 27 meV per formula unit at most."], "energy_over_the_wurtzite_phase_meV_per_formula_unit": {"layered hexagonal (held flat)": {"r²SCAN+rVV10": 528.1, "r²SCAN": 506.0, "PBEsol": 497.7, "LDA": 527.0, "HSE06": 511.8, "methods_agree_on_the_sign": "yes"}}, "lowest_of_these": {"r²SCAN+rVV10": "wurtzite", "r²SCAN": "wurtzite", "PBEsol": "wurtzite", "LDA": "wurtzite", "HSE06": "wurtzite"}, "changes": {"from": "GaN with Y on 16.7% of the cation sites, as a (0001) film at 0% biaxial strain", "the layered hexagonal (held flat) phase's energy over the wurtzite phase's, in meV per formula unit": {"r²SCAN+rVV10": 81.5, "r²SCAN": 66.5, "PBEsol": 77.5, "LDA": 84.8, "HSE06": 66.4, "methods_agree_on_the_sign": "yes"}, "the wurtzite phase's gap, in eV": {"r²SCAN+rVV10": 0.04, "r²SCAN": 0.05, "PBEsol": 0.03, "LDA": 0.03, "HSE06": 0.11, "methods_agree_on_the_sign": "too close to tell"}, "the wurtzite phase's last filled and first empty levels, in eV": {"HSE06": [-0.01, 0.1]}}, "phases": {"wurtzite": {"search": "PET-MAD relaxed 17 starts, of which 17 kept this phase, and r²SCAN+rVV10 refined 1.", "r²SCAN+rVV10": {"a_A": 3.219, "c_A": 5.331, "c_over_a": 1.656, "mean_u": 0.3749, "least_and_most_buckling_of_a_column_A": [0.37, 0.76], "volume_per_cation_site_A3": 23.91, "by_element": {"Ga": {"coordination": 4.0, "bond_A": 1.943, "bader_charge_e": 1.64}, "Y": {"coordination": 4.0, "bond_A": 2.196, "bader_charge_e": 1.99}, "N": {"coordination": 3.8, "bond_A": 1.961, "bader_charge_e": -1.7}}, "mean_stress_in_the_plane_GPa": -7.0}, "r²SCAN": {"a_A": 3.226, "c_A": 5.341}, "PBEsol": {"a_A": 3.222, "c_A": 5.336}, "LDA": {"a_A": 3.192, "c_A": 5.29}, "gap_eV": {"r²SCAN+rVV10": 2.37, "r²SCAN": 2.38, "PBEsol": 1.92, "LDA": 2.1, "HSE06": 3.27}}, "layered hexagonal (held flat)": {"r²SCAN+rVV10": {"a_A": 3.219, "c_A": 5.651, "c_over_a": 1.756, "mean_u": 0.5, "least_and_most_buckling_of_a_column_A": [0.0, 0.0], "volume_per_cation_site_A3": 25.35, "by_element": {"Ga": {"coordination": 3.2, "bond_A": 1.854, "bader_charge_e": 1.63}, "Y": {"coordination": 4.2, "bond_A": 2.206, "bader_charge_e": 2.01}, "N": {"coordination": 2.9, "bond_A": 1.872, "bader_charge_e": -1.69}}, "mean_stress_in_the_plane_GPa": -14.9}, "r²SCAN": {"a_A": 3.226, "c_A": 5.781}, "PBEsol": {"a_A": 3.222, "c_A": 5.671}, "LDA": {"a_A": 3.192, "c_A": 5.562}, "gap_eV": {"r²SCAN+rVV10": 1.96, "r²SCAN": 1.9, "PBEsol": 1.54, "LDA": 1.72, "HSE06": 2.8}, "last_filled_and_first_empty_levels'_shifts_from_the_wurtzite_phase_eV": {"HSE06": [0.16, -0.32]}}}, "r²SCAN+rVV10_structure_of_the_wurtzite_phase": {"cell_A": [[9.656, 0.0, 0.0], [0.0, 11.15, 0.0], [0.0, 0.0, 10.661]], "fractional_positions": {"Ga": "0.0012 0.0008 0.9984; 0.1623 0.2473 0.9971; 0.9971 0.1627 0.2465; 0.1624 0.4087 0.2458; 0.9938 0.9997 0.4987; 0.1556 0.2504 0.4965; 0.9972 0.1664 0.7483; 0.1643 0.4101 0.7526; 0.0072 0.5037 0.9950; 0.1570 0.7556 0.0032; 0.0017 0.6744 0.2482; 0.1590 0.9258 0.2466; 0.9950 0.5008 0.5070; 0.1564 0.7558 0.4982; 0.9969 0.6677 0.7482; 0.1563 0.9201 0.7530; 0.3284 0.9995 0.9994; 0.4985 0.2517 0.0054; 0.3289 0.1737 0.2437; 0.5100 0.4031 0.2482; 0.5060 0.2452 0.4920; 0.3282 0.1595 0.7520; 0.3293 0.4904 0.0150; 0.4996 0.7518 0.9990; 0.5013 0.9263 0.2528; 0.5060 0.7528 0.5089; 0.5004 0.9192 0.7501; 0.8331 0.2529 0.9920; 0.6707 0.1615 0.2549; 0.6744 0.9965 0.4996; 0.8336 0.2492 0.5058; 0.6683 0.1622 0.7412; 0.8407 0.4187 0.7523; 0.6667 0.5014 0.0004; 0.8416 0.7499 0.9947; 0.8401 0.9191 0.2532; 0.6746 0.4997 0.5121; 0.8353 0.7489 0.5071; 0.6742 0.6717 0.7516; 0.8397 0.9151 0.7462", "Y": "0.3324 0.0059 0.4970; 0.5082 0.3987 0.7561; 0.3263 0.6714 0.2342; 0.3304 0.4910 0.4851; 0.3263 0.6713 0.7605; 0.6680 0.0041 0.9987; 0.8462 0.4121 0.2525; 0.6696 0.6756 0.2549", "N": "0.9971 0.0043 0.1825; 0.1583 0.2464 0.1806; 0.9939 0.1635 0.4341; 0.1341 0.4070 0.4257; 0.9976 0.0048 0.6832; 0.1637 0.2456 0.6849; 0.9977 0.1656 0.9325; 0.1671 0.4122 0.9378; 0.0242 0.5157 0.1753; 0.1460 0.7699 0.1809; 0.9959 0.6636 0.4354; 0.1467 0.9148 0.4274; 0.0052 0.5006 0.6915; 0.1449 0.7624 0.6802; 0.0037 0.6659 0.9310; 0.1641 0.9185 0.9378; 0.3308 0.0059 0.1902; 0.5051 0.2386 0.1873; 0.3287 0.1930 0.4240; 0.5293 0.4068 0.4332; 0.3266 0.9943 0.7033; 0.4953 0.2181 0.6706; 0.3326 0.1678 0.9387; 0.4962 0.4184 0.9600; 0.3368 0.4737 0.2013; 0.5023 0.7751 0.1746; 0.3324 0.6860 0.4491; 0.5184 0.9107 0.4344; 0.3242 0.4888 0.6903; 0.5154 0.7579 0.6898; 0.3271 0.6611 0.9756; 0.4823 0.9102 0.9302; 0.6717 0.9990 0.2051; 0.8312 0.2313 0.1743; 0.6732 0.1623 0.4390; 0.8338 0.4151 0.4597; 0.6718 0.9965 0.6890; 0.8329 0.2516 0.6895; 0.6621 0.1897 0.9215; 0.8379 0.4209 0.9399; 0.6592 0.4945 0.1795; 0.8499 0.7617 0.1763; 0.6688 0.6641 0.4612; 0.8353 0.9115 0.4390; 0.6831 0.5082 0.6941; 0.8369 0.7515 0.6891; 0.6684 0.6690 0.9393; 0.8508 0.9099 0.9271"}}, "run_times": ["one phase's search with PET-MAD, and its r²SCAN+rVV10 relaxations in our DFT code (96 atoms): 162 s on 4 vCPUs (AMD EPYC).", "one phase's search with PET-MAD, and its r²SCAN+rVV10 relaxations in our DFT code (96 atoms): 152 s on 8 vCPUs (AMD EPYC).", "one phase's r²SCAN+rVV10 relaxations in our DFT code as a clamped film, with starts and steps from PET-MAD (96 atoms): 258 s on 8 vCPUs (Intel Xeon).", "one route's r²SCAN+rVV10 relaxations and elastic bands in our DFT code, with starts and steps from PET-MAD (96 atoms): 1,117 s on 8 vCPUs (AMD EPYC).", "r²SCAN+rVV10 single points in our DFT code, with a search for lower electronic states and Bader charges (96 atoms): 889 s on 8 vCPUs (Intel Xeon).", "the phases, bands and saddle relaxed again in r²SCAN, in our DFT code, with steps from PET-MAD (96 atoms): 1,528 s on 8 vCPUs (Intel Xeon).", "r²SCAN single points in our DFT code, with a search for lower electronic states (96 atoms): 342 s on 8 vCPUs (AMD EPYC).", "the phases, bands and saddle relaxed again in PBEsol, in our DFT code, with steps from PET-MAD (96 atoms): 523 s on 8 vCPUs (AMD EPYC).", "PBEsol single points in our DFT code, with a search for lower electronic states (96 atoms): 56 s on 8 vCPUs (AMD EPYC).", "the phases, bands and saddle relaxed again in LDA, in our DFT code, with steps from PET-MAD (96 atoms): 591 s on 8 vCPUs (Intel Xeon).", "LDA single points in our DFT code, with a search for lower electronic states (96 atoms): 85 s on 8 vCPUs (Intel Xeon).", "HSE06 single points in our DFT code, with a search for lower electronic states (96 atoms): 32 s on one H100."]}